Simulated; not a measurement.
{"formula": "InSbSe", "space_group": "Cm", "property": "point defect", "of": {"defect": "interstitial H"}, "method": {"name": "r²SCAN+rVV10 supercell at one k-point, searched from several starting structures in PBEsol, corrected for its size, and set against HSE06's band edges", "program": "VASP 6.6.1, with our DFT code for the band edges and the permittivity, and pydefect 0.10.1 for the correction", "known_error": "Hydrogen's levels were 0.07 eV from measured ones on average in eight semiconductors; formation energies were 0.5 eV off for Schottky and Frenkel pairs, nearly all in halides, and a like calculation of neutral oxygen vacancies was 0.8 eV off."}, "notes": ["Charges from +1 to −1 were calculated, in a supercell of 48 atoms whose images lie 10.6 Å apart. There, at one mean-value k-point, away from Γ, VASP relaxed 16 defect structures with PBEsol, and then, with r²SCAN+rVV10, the best at each charge that the defect held. A relaxation stops, often at its first step in the second functional, once it is predicted to gain under 4 meV more in the first or 8 meV in the second, and that gain is counted. One that runs out of steps may have up to 50 meV left. The size correction (after Kumagai and Oba) uses a static permittivity of 8.2 to 11.4 by axis.", "H₂ is taken as no richer than at 1000 K and 1 bar, and all else is at 0 K.", "Only its likeliest places were calculated, so a lower one may have been missed. Only the nearest neighbours are listed, so longer bonds may be left out.", "The remaining notes are on the crystal's structure and ground state.", "The gap in r²SCAN+rVV10 is typically 20 to 30% too narrow, by our tests."], "values": {"host_band_gap_eV": 1.51, "stable_charges": [1, -1], "transition_levels": [{"charges": "+1/-1", "above_valence_band_eV": 0.96, "below_conduction_band_eV": 0.55}], "formation_energy_with_fermi_level_at_valence_band_top_eV": {"+1": 0.72, "-1": 2.65}, "formation_energy_with_fermi_level_in_mid_gap_eV": 1.48, "growth_for_these_energies": {"favours_the_defect": "most", "chemical_potentials_from_elements_at_0_K_eV": {"H": -0.71}, "in_equilibrium_with": ["H₂ gas at 1000 K and 1 bar"]}}, "structure": {"cell": {"a": 15.952, "b": 4.063, "c": 6.801, "beta": 114.14}, "sites": [["In", "2a", 0, 0, 0], ["In", "2a", 0.4903, 0, 0.4518], ["Sb", "2a", 0.1882, 0, 0.2714], ["Sb", "2a", 0.6816, 0, 0.5589], ["Se", "2a", 0.4206, 0, 0.7426], ["Se", "2a", 0.8943, 0, 0.2162]], "relaxed_in": "r²SCAN+rVV10", "starting_structure": "a calculated one from the Alexandria database"}, "ground_state": {"method": "r²SCAN+rVV10", "program": "our DFT code", "energy_above_hull_meV_per_atom": 29, "magnetic_order": "none"}, "notes_on_the_results": {"notes": ["Aligned by the mean electrostatic potential, HSE06's valence-band top lies 0.16 eV below r²SCAN+rVV10's, and its conduction-band bottom 0.15 eV above r²SCAN+rVV10's, whose gap is 1.20 eV with the supercell's settings. These values leave out spin–orbit coupling, which narrows the ground state's gap by 0.05 eV. Unless it is said below, a deep level stays put while those edges move, so its depth changes by that edge's shift.", "The level (+1/−1) takes more than one electron at once (negative U), and there the charge 0 lies 0.51 eV higher by a hydrogen-like estimate.", "At a charge of +1, it has 1 Sb at 1.72 Å. At a charge of −1, it has 2 In at 2.00 to 2.42 Å."]}, "run_times": {"this_property": ["Our DFT code, r²SCAN single point, 2 runs (6 atoms): 10 s (48 k-points) and 21 s (192 k-points) on 4 vCPUs (AMD EPYC).", "Our DFT code, r²SCAN single point with band energies, 3 runs (6 atoms, 48 k-points): from 8 s (bands at 17 k-points) to 13 s (bands at 91 k-points) on 4 vCPUs (AMD EPYC), summing to 30 s.", "Our DFT code, HSE06 single point with band energies (6 atoms, 80 k-points, bands at 6 k-points): 2.9 min on 16 vCPUs (AMD EPYC).", "Our DFT code, r²SCAN single point with band energies (6 atoms, 135 k-points, bands at 4 k-points): 12 s on 4 vCPUs (AMD EPYC).", "Our DFT code, r²SCAN DFPT Γ-point phonons, permittivity and Born charges with their ground state (6 atoms, 80 k-points, 280-point k-mesh for the density and further k-points of its own for the field's response): 49 s on 16 vCPUs (AMD EPYC).", "pydefect, finite-size charge corrections, 16 runs: 2 to 3 s each on 4 vCPUs (AMD EPYC), summing to 36 s.", "Its runs, timed or not, include those on the perfect crystal, and any on an element, but not those behind its hull of competing phases."]}}